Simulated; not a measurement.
{"formula": "KSiH3", "space_group": "Pnma", "property": "electronic permittivity and Born charges", "method": {"name": "HSE06 perturbation theory, with the ions held, on the structure from r²SCAN", "program": "dft", "known_error": "In our tests of HSE06 on 19 crystals without moments, the electronic permittivity was typically 2% from the measured one, and at worst 35% too low."}, "notes": ["The indices and the reflectance, at normal incidence, hold well below the gap and above the vibrations, and the polarisability is by Clausius and Mossotti's relation. A single permittivity is a mean over directions, and the single index and the reflectance follow from the mean electronic permittivity. The principal indices are listed lowest first, and the birefringence is their spread.", "Tensors have x along a and y in the plane of a and b, and a Born tensor is that of the atom at its site's listed position, with a row for each direction of the field. An element's sites are numbered in the structure's order.", "The structure's stability wasn't tested in HSE06.", "The remaining notes are on the crystal's structure and ground state.", "The gap in r²SCAN is typically 20 to 30% too narrow, by our tests."], "structure": {"cell": {"a": 8.761, "b": 5.343, "c": 6.832}, "sites": [["K", "4c", 0.188, 0.25, 0.1529], ["Si", "4c", 0.0463, 0.25, 0.6533], ["H", "4c", 0.3745, 0.25, 0.8051], ["H", "8d", 0.0794, 0.0408, 0.8033]], "relaxed_in": "r²SCAN", "starting_structure": "a measured one from the Crystallography Open Database"}, "values": {"electronic_permittivity": 3.53, "refractive_index": 1.88, "principal_refractive_indices": [1.833, 1.868, 1.936], "birefringence": 0.103, "reflectance_below_the_gap": 0.093, "electronic_polarisability_Å3_per_formula_unit": 8.74, "electronic_permittivity_tensor": [[3.36, 0, 0], [0, 3.75, 0], [0, 0, 3.49]], "born_charges_e": [{"site": "K", "mean": 1.19, "tensor": [[1.23, 0, -0.15], [0, 1.22, 0], [-0.21, 0, 1.11]]}, {"site": "Si", "mean": 0.45, "tensor": [[0.23, 0, 0.17], [0, 0.54, 0], [0.05, 0, 0.58]]}, {"site": "H1", "mean": -0.5, "tensor": [[-0.84, 0, -0.3], [0, -0.4, 0], [-0.03, 0, -0.27]]}, {"site": "H2", "mean": -0.57, "tensor": [[-0.31, 0.1, -0.22], [-0.04, -0.69, 0.6], [-0.04, 0.26, -0.71]]}]}, "ground_state": {"method": "r²SCAN", "program": "dft", "energy_above_hull_meV_per_atom": 40, "magnetic_order": "none"}, "run_times": {"this_property": ["HSE06 single point (20 atoms, 18 k-points): 11 s on 16 vCPUs (AMD EPYC).", "HSE06 DFPT permittivity and Born charges with their ground state (20 atoms, 18 k-points, further k-points of its own for the field's response): 49 s on 16 vCPUs (AMD EPYC).", "Together these used 16 vCPU-minutes."]}}